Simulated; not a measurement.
{"formula": "HgScI3", "space_group": "C2/m", "property": "relaxed structure and formation energy", "method": {"name": "r²SCAN+rVV10", "program": "our DFT code", "known_error": "On layered crystals in our tests, it missed measured formation enthalpies by 0.08 eV per atom and volumes by 1.9% on average. Its competing phases and elements may have used any of our builds. Put on one zero, their energies agreed within 0.13 meV per atom in nine of ten, but about one magnetic run in fifty ended in another state."}, "notes": ["The values with spin–orbit coupling rest on a further run, with no atom moved. All the others leave it out. In our tests on six compounds, our DFT code and VASP differed by 0.01 eV per atom on average in the coupling's effect on the formation energy.", "The hull is built from a list of measured and predicted phases of these elements, in the same method. Most of those were relaxed by a learned potential and then loosely by DFT, which in a few left the potential's cell as it was.", "In our tests the cohesive energies of 22 transition metals missed by 0.4 eV per atom on average, and a compound carries its elements' errors in proportion.", "A label such as I1 counts that element's sites, in the structure's order.", "Our list of phases has no other structure of this formula, so none was compared.", "The gap of a halide in r²SCAN+rVV10 is typically 25 to 35% too narrow, by our tests."], "values": {"formation_energy_eV_per_atom": -1.055, "energy_above_hull_meV_per_atom": 95, "cohesive_energy_eV_per_atom": 2.92, "band_gap_eV": 1.82, "gap_is_direct": false, "least_direct_gap_eV": 1.95, "density_g_per_cm3": 5.07, "volume_Å3_per_atom": 41.06, "magnetic_order": "none", "formation_energy_with_spin_orbit_eV_per_atom": -1.023, "band_gap_with_spin_orbit_eV": 1.76, "least_direct_gap_with_spin_orbit_eV": 1.91, "dimensions_of_bonding": 2, "is_polar": false, "nearest_neighbours_Å": {"Sc–I": 2.88, "Hg–Hg": 3.6}, "neighbours": {"Hg": "1 Hg at 3.60 Å", "Sc": "6 I at 2.88 Å [ScI₆ octahedron]", "I1": "2 Sc at 2.88 Å (92° apart)", "I2": "2 Sc at 2.88 Å (91° apart)"}, "lowest_mixture_of_other_formulas": [{"formula": "ScI3", "space_group": "R-3", "share_of_atoms": 0.8, "formation_energy_eV_per_atom": -1.437, "structure_is_by_analogy": true}, {"formula": "Hg", "share_of_atoms": 0.2}], "energy_above_that_mixture_meV_per_atom": 95}, "structure": {"cell": {"a": 7.188, "b": 12.294, "c": 9.535, "beta": 102.96}, "sites": [["Hg", "4g", 0, 0.1465, 0], ["Sc", "4h", 0, 0.3321, 0.5], ["I", "4i", 0.2946, 0, 0.3185], ["I", "8j", 0.2279, 0.1717, 0.6808]], "relaxed_in": "r²SCAN+rVV10", "before_relaxation": {"source": "a calculated one from the Open Quantum Materials Database", "space_group": "P-1", "cell": {"a": 7.274, "b": 7.28, "c": 10.424, "alpha": 95.94, "beta": 95.99, "gamma": 119.8}, "sites": [["Hg", "2i", 0.1534, 0.3614, 0], ["Sc", "2i", 0.333, 0.1671, 0.5], ["I", "2i", 0.0494, 0.9037, 0.6648], ["I", "2i", 0.3075, 0.8079, 0.3345], ["I", "2i", 0.4032, 0.5491, 0.6643]]}}, "notes_on_the_results": {"notes": ["DFT reaches this structure both by itself and after a learned potential has taken the relaxation's first steps. No distortion of lower symmetry was looked for, except any that an order of spins or orbitals brings, so the crystal may be unstable against one.", "The crystal's relaxation began in space group P-1 with 10 atoms in the primitive cell, and ended within 0.03 Å of the higher symmetry of space group C2/m.", "Through its 6 I, Sc shares edges with 3 Sc. That count leaves out Hg.", "The strongest bonds, judged by their lengths, form layers and single Hg atoms, and the shortest contact between those is Hg–Hg at 3.60 Å. That joins two of one kind of part, and not parts of different kinds.", "The formation energy is relative to solid Hg, hcp Sc (ferromagnetic in r²SCAN+rVV10, unlike the real metal; the moments lower that metal by about 40 meV per Sc atom) and solid I₂.", "No moments survive from a start with parallel spins.", "The band gap is indirect, from a point near k = (0.27, 0, 0.21) to the zone-boundary point k = (0, 1, 0.5). The least direct gap lies at the zone-boundary point k = (0, 1, 0.5). Here k is in the reciprocal axes of the conventional cell."]}, "run_times": {"relaxation_and_ground_state": ["The learned potential PET-MAD, first guess at the structure, which DFT may not use (10 atoms): 10 s on 4 vCPUs (AMD EPYC).", "Our DFT code, r²SCAN+rVV10 single point, 2 runs (10 atoms, 24 k-points, spin-polarised): 6 to 11 s each on 16 vCPUs.", "Our DFT code, r²SCAN+rVV10 single point (10 atoms, 18 k-points): 13 s on 4 vCPUs (Intel Xeon).", "Our DFT code, r²SCAN+rVV10 relaxation, 4 runs (10 atoms): from 5 s (18 k-points, 4 steps) to 24 s (120 k-points, 2 steps) on 16 vCPUs, summing to 62 s.", "Our DFT code, r²SCAN+rVV10 single point with band energies, 3 runs (10 atoms, 32 k-points): from 12 s (bands at 30 k-points) to 19 s (bands at 105 k-points) on 16 vCPUs (Intel Xeon), summing to 49 s.", "Our DFT code, r²SCAN+rVV10+SOC single point with band energies (10 atoms, 18 k-points, bands at 12 k-points): 15 s on 16 vCPUs (Intel Xeon).", "Together these used 40 vCPU-minutes."]}}